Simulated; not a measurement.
{"formula": "AlP", "space_group": "F-43m", "property": "sound speeds, the Debye temperature, and rough estimates of the thermal conductivity", "method": {"name": "Christoffel's equation for sound, starting from the crystal as relaxed in vdW-DF-cx", "program": "VASP 6.6.1", "run_in": "vdW-DF-cx", "by_quantity": ["Debye temperature, longitudinal speed of sound, transverse speed of sound: vdW-DF-cx, from the elastic constants"], "in_general": "The elastic constants, from strained cells in the ground state's own method, give the speeds and the Debye temperature. Cahill's model gives the conductivity of a glass, and Slack's formula a rough one for the crystal, with no scattering calculated and the anharmonicity guessed from Poisson's ratio. In our test on 51 measured crystals, with r²SCAN's elastic constants, Slack's was typically off by a factor of 2.6, either way. The ground state's own program gives the stresses. Our own scripts fit the elastic constants to them, and apply the published formulas."}, "values": {"longitudinal_sound_speed_of_a_polycrystal_in_km/s": 7.94, "shear_sound_speed_of_a_polycrystal_in_km/s": 4.44, "Debye_mean_of_the_sound_speeds_in_km/s": 4.9, "highest_sound_speed_in_any_direction_in_km/s": 8.44, "lowest_sound_speed_in_any_direction_in_km/s": 3.63, "acoustic_impedance_of_a_polycrystal_in_MRayl": 18.5, "Debye_temperature_from_the_elastic_constants_in_K": 532, "least_lattice_thermal_conductivity_at_300_K_by_Cahill's_model_in_W/(m_K)": 1.02, "lattice_thermal_conductivity_at_300_K_by_Slack's_formula_in_W/(m_K)": 30.3}, "structure": {"cell": {"a": 5.483}, "sites": [["Al", "4a", 0, 0, 0], ["P", "4c", 0.25, 0.25, 0.25]], "relaxed_in": "vdW-DF-cx", "starting_structure": "a measured one from the Crystallography Open Database"}, "notes_on_the_results": {"notes": ["Sound, from the elastic constants by VASP's vdW-DF-cx: in a polycrystal 7.94 km/s lengthwise and 4.44 in shear, from a bulk modulus of 85.9 GPa, a shear modulus of 46.0 GPa and a density of 2.33 g/cm³. Its acoustic impedance is 18.5 MRayl.", "The three waves' speeds in km/s are 7.37, 5.08 and 5.08 along a. Over all directions they range from 3.63 to 8.44.", "Debye temperature: 532 K, from a mean speed of 4.90 km/s, which is over the single crystal's directions and weights the slowest waves most.", "Cahill's model gives 1.02 W/(m K) at 300 K for the conductivity that its lattice would have as a glass, which is roughly the least that it could have.", "Slack's formula gives 30 W/(m K) at 300 K, for 2 atoms in the primitive cell and a Grüneisen parameter of 1.62, which is only guessed from Poisson's ratio, 0.27. No scattering of phonons was calculated."]}, "run_times": {"this_calculation": ["The learned potential PET-OMat, finite-difference Hessian to precondition DFT's relaxation, 2 runs (2 atoms): 8 to 9 s each on 4 vCPUs (Intel Xeon).", "VASP, vdW-DF-cx relaxation in a fixed cell for the elastic constants, 2 runs (2 atoms, 432 k-points, 2 steps): 18 to 23 s each on 16 vCPUs (AMD EPYC).", "Together these used 12 vCPU-minutes."]}}